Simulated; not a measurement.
{"series": "Selective deposition: a molecule's loss from a layer of each inhibitor on hydroxylated wurtzite ZnO(0001), with 5.6 bridging OH per nm², by heat", "what_changes": "the inhibitor", "about": "These values are gathered from the members' own records, and the series may have further members that aren't given here. A pair of members is compared in the methods that have both. The methods disagree on it if two put it in opposite orders, each by more than any stated margin, and it's otherwise too close to tell if one is within that margin. Signs are counted likewise. A percentage is null where the mean size is within the margin. Agreement between methods doesn't show that they're right.", "quantities": [{"quantity": "the energy of the fastest reaction's top, from the reactants, in eV", "methods_and_checks": ["Each member is the first loss from one small, full layer, of a molecule from its better-held half (or of the nearest pairs, for a disulfide). A molecule's going back as it came is left out of the losses by heat. Which sorts were searched depends on what lies near those molecules, such as a proton of the face's, so a difference between members may be their packings' doing. A lower path, or another reaction altogether, may exist. Plane-wave PAW DFT on slabs in the DFT code. Learned potentials proposed the structures, r²SCAN+rVV10 converged them, and any other method is a single point on those. Energies have no zero-point terms. The fastest of the searched reactions is taken for each member, by transition-state theory at 250 °C and 10 Pa, so its sort can change along the series. No rate can exceed the gas's collisions with a site. A star marks what is bound to the surface, and an amorphous face is one small patch, whose sites may not be typical. A product can fall back until its by-product leaves, or until a further step uses it up, which is assumed to take a second. An H atom that splits off an arriving molecule on a metal is assumed not to return. This method's transition states missed our check against measurements: r²SCAN+rVV10 put 18 of 19, mostly of small molecules on silicon and metals, lower against the gas than experiments do, and was off by 0.38 eV on average (76% of their mean size, or 3.7 decades in a rate at 250 °C), and rev-vdW-DF2 by 0.30 eV (59%). A second check judged r²SCAN+rVV10's mean errors by pass marks that we fixed beforehand. Its measurements are mostly of small molecules, and its desorptions mostly of weakly bound ones, near 200 K. The 55 free-energy barriers to desorption from metals were 22% off, mostly too high, which passes, but is no better than guessing one value for all (rev-vdW-DF2 was 30% off, mostly too low, and misses). Without Au and Ag r²SCAN+rVV10's error is 32%, which would miss. The 31 on bare oxides and graphite were 18% off, which passes (rev-vdW-DF2 was 29% off, and misses). The 20 prefactors of desorption were 1.5 decades off, mostly too high, which only just passes, but is no better than guessing one value for all. The 16 free-energy barriers to a first reaction on metals were 26% off, mostly too low, which misses (rev-vdW-DF2 was 26% off, mostly too low, and misses). The 14 free-energy barriers to a layer's decomposition on metals were 51% off, mostly too high, which misses, and is no better than guessing one value for all (rev-vdW-DF2 was 50% off, and misses). The worst was four times too high, in a perfect layer that left its fragments no free site, and 3 more layers gave no value. The 10 chances that a precursor reacts at a collision were 4.2 decades off, too high in 8, which misses, and is no better than guessing one value for all (rev-vdW-DF2 was 4.0 decades off, too high in 8, and misses). About half of those references are our estimates from the dose that saturates a face, whereas the calculation is for its best site. The 12 chances that H₂ or CH₄ reacts at a collision with a metal were 1.6 decades off, too high in 12, which passes (rev-vdW-DF2 was 1.0 decades off, too high in 10, and passes). The 43 full layers' densities were 27% off, which misses. On metals the outcome was right for 42 of 43 molecules that react on heating, and 18 of 27 that leave whole, which misses. Another 5 of its slowest cases hadn't ended. No rate was checked for a precursor of Mo, Ru or Hf, on a native oxide, or for any precursor on a layer. These are calculated steps on ideal slabs, and no forecast of whether or where a film grows, even where the methods agree. A rule that we built on such steps called 22 of 50 published cases of selective deposition rightly (44%), where always saying “no selectivity” gets 25."], "members": [{"member": "BuSH [butanethiol]", "note": "C₄H₉S* → C₄H₈ + SH*. Its cell is the wider one.", "r²SCAN+rVV10": 2.81, "rev-vdW-DF2": 2.72, "optB88-vdW": 2.75, "HSE06-D3(BJ)": 2.94, "ωB97M-V": 3.04}, {"member": "SiMe₃(NMe₂) [(dimethylamino)trimethylsilane]", "note": "C₃H₉OSi* + H* → C₃H₁₀OSi. Its saddle is very loose, or another motion's. In r²SCAN+rVV10 its products lie 1.19 eV above that top, which can matter more to its rate. Its cell is the wider one.", "r²SCAN+rVV10": 1.57, "rev-vdW-DF2": 1.36, "optB88-vdW": 1.4, "HSE06-D3(BJ)": 1.59}, {"member": "aniline", "note": "C₆H₆N* + H* → aniline. A stretch of its way has no located saddle, and a higher one may lie there. In r²SCAN+rVV10 its products lie 0.22 eV above that top, which can matter more to its rate. Its cell is the wider one. The step C₆H₆N* + H* → aniline uses up a cell's 1 remaining acidic H, so by itself it can take at most 1 of its 7 molecules, and only thins the layer. The layer is crowded, in that its weakest molecule gains 0.6 eV less than a lone one in r²SCAN+rVV10. Any one molecule's loss can relieve that, so a fast loss may only thin the layer.", "r²SCAN+rVV10": 1.29, "rev-vdW-DF2": 1.08, "optB88-vdW": 1.12, "HSE06-D3(BJ)": 1.29}], "agreement": {"margin": 0.03, "all methods": {"on_each_member's_sign": {"agree": 3, "disagree": 0}, "on_each_pair's_order": {"agree": 3, "disagree": 0}}, "rev-vdW-DF2 against r²SCAN+rVV10": {"on_each_member's_sign": {"agree": 3, "disagree": 0}, "on_each_pair's_order": {"agree": 3, "disagree": 0}, "mean_difference": -0.17, "mean_absolute_difference_as_percent_of_the_mean_size": 9.0, "mean_absolute_difference_in_changes_between_members_as_percent_of_their_mean_size": 7.9}, "optB88-vdW against r²SCAN+rVV10": {"on_each_member's_sign": {"agree": 3, "disagree": 0}, "on_each_pair's_order": {"agree": 3, "disagree": 0}, "mean_difference": -0.133, "mean_absolute_difference_as_percent_of_the_mean_size": 7.1, "mean_absolute_difference_in_changes_between_members_as_percent_of_their_mean_size": 7.2}, "HSE06-D3(BJ) against r²SCAN+rVV10": {"on_each_member's_sign": {"agree": 3, "disagree": 0}, "on_each_pair's_order": {"agree": 3, "disagree": 0}, "mean_difference": 0.05, "mean_absolute_difference_as_percent_of_the_mean_size": 2.6, "mean_absolute_difference_in_changes_between_members_as_percent_of_their_mean_size": 8.6}}}, {"quantity": "the fastest reaction's effective free-energy barrier G at 250 °C, in eV, such that its rate for a site is (kT/h) exp(−G/kT)", "methods_and_checks": ["Each member is the first loss from one small, full layer, of a molecule from its better-held half (or of the nearest pairs, for a disulfide). A molecule's going back as it came is left out of the losses by heat. Which sorts were searched depends on what lies near those molecules, such as a proton of the face's, so a difference between members may be their packings' doing. A lower path, or another reaction altogether, may exist. Plane-wave PAW DFT on slabs in the DFT code. Learned potentials proposed the structures, r²SCAN+rVV10 converged them, and any other method is a single point on those. Energies have no zero-point terms. The fastest of the searched reactions is taken for each member, by transition-state theory at 250 °C and 10 Pa, so its sort can change along the series. No rate can exceed the gas's collisions with a site. A star marks what is bound to the surface, and an amorphous face is one small patch, whose sites may not be typical. A product can fall back until its by-product leaves, or until a further step uses it up, which is assumed to take a second. An H atom that splits off an arriving molecule on a metal is assumed not to return. This method's transition states missed our check against measurements: r²SCAN+rVV10 put 18 of 19, mostly of small molecules on silicon and metals, lower against the gas than experiments do, and was off by 0.38 eV on average (76% of their mean size, or 3.7 decades in a rate at 250 °C), and rev-vdW-DF2 by 0.30 eV (59%). A second check judged r²SCAN+rVV10's mean errors by pass marks that we fixed beforehand. Its measurements are mostly of small molecules, and its desorptions mostly of weakly bound ones, near 200 K. The 55 free-energy barriers to desorption from metals were 22% off, mostly too high, which passes, but is no better than guessing one value for all (rev-vdW-DF2 was 30% off, mostly too low, and misses). Without Au and Ag r²SCAN+rVV10's error is 32%, which would miss. The 31 on bare oxides and graphite were 18% off, which passes (rev-vdW-DF2 was 29% off, and misses). The 20 prefactors of desorption were 1.5 decades off, mostly too high, which only just passes, but is no better than guessing one value for all. The 16 free-energy barriers to a first reaction on metals were 26% off, mostly too low, which misses (rev-vdW-DF2 was 26% off, mostly too low, and misses). The 14 free-energy barriers to a layer's decomposition on metals were 51% off, mostly too high, which misses, and is no better than guessing one value for all (rev-vdW-DF2 was 50% off, and misses). The worst was four times too high, in a perfect layer that left its fragments no free site, and 3 more layers gave no value. The 10 chances that a precursor reacts at a collision were 4.2 decades off, too high in 8, which misses, and is no better than guessing one value for all (rev-vdW-DF2 was 4.0 decades off, too high in 8, and misses). About half of those references are our estimates from the dose that saturates a face, whereas the calculation is for its best site. The 12 chances that H₂ or CH₄ reacts at a collision with a metal were 1.6 decades off, too high in 12, which passes (rev-vdW-DF2 was 1.0 decades off, too high in 10, and passes). The 43 full layers' densities were 27% off, which misses. On metals the outcome was right for 42 of 43 molecules that react on heating, and 18 of 27 that leave whole, which misses. Another 5 of its slowest cases hadn't ended. No rate was checked for a precursor of Mo, Ru or Hf, on a native oxide, or for any precursor on a layer. These are calculated steps on ideal slabs, and no forecast of whether or where a film grows, even where the methods agree. A rule that we built on such steps called 22 of 50 published cases of selective deposition rightly (44%), where always saying “no selectivity” gets 25."], "members": [{"member": "BuSH [butanethiol]", "note": "C₄H₉S* → C₄H₈ + SH*. In r²SCAN+rVV10 that rate is 10^-11.6 s⁻¹. Its cell is the wider one.", "r²SCAN+rVV10": 2.55, "rev-vdW-DF2": 2.46, "optB88-vdW": 2.49, "HSE06-D3(BJ)": 2.68, "ωB97M-V": 2.78}, {"member": "SiMe₃(NMe₂) [(dimethylamino)trimethylsilane]", "note": "C₃H₉OSi* + H* → C₃H₁₀OSi. Its saddle is very loose, or another motion's. In r²SCAN+rVV10 its products lie 1.19 eV above that top, which can matter more to its rate. In r²SCAN+rVV10 that rate is 10^-7.6 s⁻¹. Its cell is the wider one.", "r²SCAN+rVV10": 2.15, "rev-vdW-DF2": 1.71, "optB88-vdW": 2.03, "HSE06-D3(BJ)": 2.22}, {"member": "aniline", "note": "C₆H₆N* + H* → aniline. A stretch of its way has no located saddle, and a higher one may lie there. In r²SCAN+rVV10 its products lie 0.22 eV above that top, which can matter more to its rate. In r²SCAN+rVV10 that rate is 10^2.0 s⁻¹. Its cell is the wider one. The step C₆H₆N* + H* → aniline uses up a cell's 1 remaining acidic H, so by itself it can take at most 1 of its 7 molecules, and only thins the layer. The layer is crowded, in that its weakest molecule gains 0.6 eV less than a lone one in r²SCAN+rVV10. Any one molecule's loss can relieve that, so a fast loss may only thin the layer.", "r²SCAN+rVV10": 1.15, "rev-vdW-DF2": 0.94, "optB88-vdW": 0.98, "HSE06-D3(BJ)": 1.15}], "agreement": {"margin": 0.05, "all methods": {"on_each_member's_sign": {"agree": 3, "disagree": 0}, "on_each_pair's_order": {"agree": 3, "disagree": 0}}, "rev-vdW-DF2 against r²SCAN+rVV10": {"on_each_member's_sign": {"agree": 3, "disagree": 0}, "on_each_pair's_order": {"agree": 3, "disagree": 0}, "mean_difference": -0.247, "mean_absolute_difference_as_percent_of_the_mean_size": 12.6, "mean_absolute_difference_in_changes_between_members_as_percent_of_their_mean_size": 25.0}, "optB88-vdW against r²SCAN+rVV10": {"on_each_member's_sign": {"agree": 3, "disagree": 0}, "on_each_pair's_order": {"agree": 3, "disagree": 0}, "mean_difference": -0.117, "mean_absolute_difference_as_percent_of_the_mean_size": 6.0, "mean_absolute_difference_in_changes_between_members_as_percent_of_their_mean_size": 7.9}, "HSE06-D3(BJ) against r²SCAN+rVV10": {"on_each_member's_sign": {"agree": 3, "disagree": 0}, "on_each_pair's_order": {"agree": 3, "disagree": 0}, "mean_difference": 0.0667, "mean_absolute_difference_as_percent_of_the_mean_size": 3.4, "mean_absolute_difference_in_changes_between_members_as_percent_of_their_mean_size": 9.3}}}]}